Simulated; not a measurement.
{"fragment": "CHCHCHCHCHCH", "formula": "C6H6", "face": "Rh(111)", "about": "Part of a network of reactions for the thermal atomic layer deposition of Rh on itself. The slab was cut from the crystal at rev-vdW-DF2's lattice (a = 3.811 Å), and is 6.6 Å thick, with its lowest 50% of atoms held. In rev-vdW-DF2's tests of this slab with Cl, CO and an adatom, a finer k-mesh than the energies' moved an energy of adsorption by up to 0.01 eV (0.6%), a wider cell (where the site was the same) by 0.04 eV (2.1%), and more held layers by 0.06 eV (3.0%), where the percentages are of those energies' mean size. The clean slab has no moment in rev-vdW-DF2, but r²SCAN+rVV10 has a magnetic state that is 3 meV an atom lower, which isn't used.", "method": "Plane-wave PAW DFT. rev-vdW-DF2 made the structures and vibrations, from starts that learned potentials proposed, and r²SCAN+rVV10, optB88-vdW and RPBE are single points on those structures. optB88-vdW is close kin to rev-vdW-DF2, so their agreement shows little, and RPBE has no dispersion, so it binds large fragments too weakly. A star marks what is adsorbed. Each fragment is alone in its cell on a clean face, where a film that grows is crowded and rough. Energies are electronic, with no zero-point energy unless they say so. The slab is Rh64, with its lowest 32 atoms held, in a cell of 1.01 nm² by 22.5 Å, with a dipole correction. Its k-mesh is 2×2 shifted for structures and 3×3 shifted for energies, which are extrapolated from a Gaussian smearing of 0.2 eV. Each energy had a search for lower electronic states. rev-vdW-DF2's also tested for a magnet, and the other methods have spin only where it found one. Free molecules and solids were relaxed in rev-vdW-DF2 too, in cells and meshes of their own, and each method has one cutoff for them and the slab. Atoms count as bonded within 1.22 times the sum of their covalent radii plus 0.1 Å, and hollows of different stacking aren't told apart. Wavenumbers are with the slab held still, so by the reduced mass the stretch of a bond to one of its atoms is too low, by up to about half where that atom is much the lighter.", "search": "The learned potential PET-MAD relaxed 112 starts, which were made by docking it at random sites. It then tried 96 changes to the lowest. Another learned potential relaxed 144 more starts. DFT relaxed 5 of the proposed structures.", "known_errors": ["Against 9 binding energies of H, O and small molecules on Ru, Rh and Ir, derived from measurements, the mean absolute error was 0.33 eV (29% of the mean size) in rev-vdW-DF2, 0.49 (43%) in r²SCAN+rVV10, 0.33 (29%) in optB88-vdW and 0.29 (25%) in RPBE. In rev-vdW-DF2, all of them were too strong. RPBE's error is mostly that of NH₃ and two alkanes, which it binds too weakly or not at all. In rev-vdW-DF2, 7 differences between them of over 0.2 eV (0.61 on average) were 25% off, and 100% had the right sign. So rev-vdW-DF2 missed our pass mark (0.2 eV and 25%, with differences under 50% off and 85% right in sign). Trends between faces are barely tested. No measured case had a halogen, a precursor or a large ligand, or was on Mo or a compound.", "A random 75 early fragments were searched again, about three times as hard and from another seed. In rev-vdW-DF2 that found a state over 0.1 eV lower (3% of a mean formation energy) in 6 of them, by at most 0.8 eV. The larger ones among them had had about 50 to 65 starts on PET-MAD, where later ones have 112."], "first_starts_that_became_something_else_on_PET-MAD": {"C6H6*": 10, "CHCHCHCHCCH* + H*": 5, "CHCHCHCHCHC* + H*": 3, "cyclo[CH(CHCHCH)CHCH]*": 2}, "formation_energy_eV": {"reaction": "6 CH4(g) → CHCHCHCHCHCH* + 9 H2(g)", "rev-vdW-DF2": 4.81, "r²SCAN+rVV10": 5.27, "optB88-vdW": 4.96, "RPBE": 7.24, "range": "2.43 eV, 44% of their mean size (0.46 eV without RPBE)", "signs": "agree"}, "in_rev-vdW-DF2": {"bonded": "C to 2 Rh (×2); C to 1 Rh (×4)", "bonds_to_the_slab_Å": {"C1–Rh(s)": [2.04, 2.05], "C3–Rh(s)": [2.2], "C5–Rh(s)": [2.17], "C7–Rh(s)": [2.17], "C9–Rh(s)": [2.2], "C11–Rh(s)": [2.04, 2.05]}, "own_bonds_Å": {"C1–C3": 1.45, "C3–C5": 1.43, "C5–C7": 1.46, "C7–C9": 1.43, "C9–C11": 1.45}, "bader_charge_e": -0.39, "bader_charges_e": {"C1": -0.2, "C3": -0.07, "C5": -0.06, "C7": -0.06, "C9": -0.07, "C11": -0.2}, "work_function_eV": {"clean": 5.43, "with_it": 4.46}, "d_band_centre_of_the_bonded_atoms_when_clean_eV": -1.77, "largest_move_of_a_slab_atom_Å": 0.23, "wavenumbers_cm-1": "133 149 235 340 342 351 414 419 483 547 559 570 701 713 784 787 799 816 889 933 940 1028 1085 1108 1178 1227 1343 1362 1396 1411 2956 2956 2981 2981 3026 3042", "poses_and_their_eV_above_it_on_the_structures_mesh": [["C to 2 Rh (×2); C to 1 Rh (×4)", 0.0], ["C to 3 Rh (×2); C to 1 Rh (×4)", 0.0], ["C to 3 Rh; C to 1 Rh (×4); C to 2 Rh", 0.08], ["C to 3 Rh (×2); H to 1 Rh (×2); C to 1 Rh (×4)", 0.34]], "structure_Å": "C1 0.00 0.00 1.69; H2 -0.64 0.51 2.42; C3 1.30 -0.47 2.12; H4 1.94 0.27 2.61; C5 1.79 -1.82 2.20; H6 2.79 -1.91 2.64; C7 1.06 -3.08 2.20; H8 1.63 -3.90 2.65; C9 -0.35 -3.34 2.12; H10 -0.67 -4.26 2.61; C11 -1.41 -2.44 1.68; H12 -2.18 -2.15 2.42; Rh(s) 0.52 1.16 0.08; Rh(s) -0.84 -1.14 0.22; Rh(s) 1.98 -1.17 0.14; Rh(s) 0.59 -3.57 0.14; Rh(s) -2.16 -3.47 0.08"}, "run_times": ["a search for a fragment's poses with the learned potential PET-MAD (76 atoms): 660 s on 16 vCPUs (AMD EPYC).", "relaxations with a learned potential, and not DFT (76 atoms): 24 s on one shared H100.", "rev-vdW-DF2 relaxation of a slab, 6 runs (64 to 76 atoms): 27 to 173 s each on 16 vCPUs (AMD EPYC).", "rev-vdW-DF2 single point on a slab, with a search for lower electronic states, 4 runs (64 to 76 atoms): 21 to 422 s each on 16 vCPUs (AMD EPYC).", "r²SCAN+rVV10 single point on a slab, with a search for lower electronic states, 2 runs (64 to 76 atoms): 103 to 196 s each on 16 vCPUs (AMD EPYC).", "optB88-vdW single point on a slab, with a search for lower electronic states, 2 runs (64 to 76 atoms): 43 to 65 s each on 16 vCPUs (AMD EPYC).", "RPBE single point on a slab, with a search for lower electronic states, 2 runs (64 to 76 atoms): 26 to 54 s each on 16 vCPUs (AMD EPYC).", "rev-vdW-DF2 force constants of an adsorbate by finite differences in the DFT code, 2 runs (76 atoms): 627 to 871 s each on 16 vCPUs (AMD EPYC)."]}